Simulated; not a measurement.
{"formula": "Rb4CaPu3O12", "space_group": "Im-3m", "property": "electric field gradients and quadrupole couplings", "method": {"name": "r²SCAN+U (U = 1 eV on Pu)", "program": "dft", "known_error": "In our tests on 74 crystals, none a known magnet or with a U, 83 quadrupole couplings lay typically 10% from the measured ones, but small ones can be far off, and in four salts with nearly degenerate d orbitals Fe's Mössbauer splittings were mostly 1.6 to 3 times too large."}, "notes": ["The gradients are for atoms at rest. Vzz is the tensor's principal value of largest size. A coupling is the size of eQVzz/h, for the isotope's tabulated quadrupole moment Q (Stone, IAEA, INDC(NDS)-0833, 2021). A site's number counts its element's sites in the structure's order.", "Spin–orbit coupling is left out, which can move the gradients at and beside Pu. In our tests it moved some heavy elements' by next to nothing, and Bi's in Bi₂Se₃ by over half.", "The remaining notes are on the crystal's structure and ground state.", "r²SCAN+U can choose the wrong magnetic order, or give one to a crystal that really has none."], "caution": "The crystal's structure or ground state is in some doubt; see the notes after the results.", "structure": {"cell": {"a": 8.617}, "sites": [["Rb", "8c", 0.25, 0.25, 0.25], ["Ca", "2a", 0, 0, 0], ["Pu", "6b", 0, 0.5, 0.5], ["O", "12d", 0.25, 0, 0.5], ["O", "12e", 0.2767, 0, 0]], "relaxed_in": "r²SCAN+U (U = 1 eV on Pu)", "starting_structure": "a calculated one from the Alexandria database"}, "values": {"sites": {"Rb": {"Vzz_1e21_V_per_m2": 2.98, "asymmetry": 0.03, "Vzz_axis": "along ⟨111⟩", "isotope": "87Rb", "quadrupole_coupling_size_MHz": 9.62, "highest_NQR_line_MHz": 4.81}, "Ca": {"Vzz_1e21_V_per_m2": -0.091, "asymmetry": 0.0, "isotope": "43Ca", "quadrupole_coupling_size_MHz": 0.089, "highest_NQR_line_MHz": 0.019}, "Pu": {"Vzz_1e21_V_per_m2": null}, "O1": {"Vzz_1e21_V_per_m2": 5.07, "asymmetry": 0.54, "isotope": "17O", "quadrupole_coupling_size_MHz": 3.14, "highest_NQR_line_MHz": 0.895}, "O2": {"Vzz_1e21_V_per_m2": 5.11, "asymmetry": 0.4, "isotope": "17O", "quadrupole_coupling_size_MHz": 3.16, "highest_NQR_line_MHz": 0.921}}}, "ground_state": {"method": "r²SCAN+U", "program": "dft", "energy_above_hull_meV_per_atom": 0, "magnetic_order": "ferromagnetic"}, "notes_on_the_results": {"notes": ["In 10²¹ V/m², Vzz comes out as +41.5 (asymmetry 0.54) at Pu. That isn't given as a value, since the f shell may be partly filled, and this calculation can't be relied on for which of its orbitals are filled.", "Among the atoms of Rb, Vzz lies along 4 different directions.", "The gradients are those of the magnetic state, whose order, uneven filling of the orbitals or slight distortion can give a site a gradient or an asymmetry that the structure's symmetry forbids. Where it makes a site's atoms differ, the largest is given. Vzz runs from +2.70 to +2.98 at Rb. An NQR line leaves out the hyperfine field of that order, which would split it.", "The remaining notes are on the crystal's structure and ground state.", "The ground state's moments on plutonium are the spins alone, without the orbital moments that spin–orbit coupling brings. The real moments on plutonium, and their order, may be quite different, or they may vanish.", "An order of the f orbitals shifts atoms by up to 0.08 Å, which is averaged out in the structure that is given.", "The electrons with a U may settle in several states, and this is the lowest that a search found in this cell."]}, "run_times": {"this_property": ["r²SCAN+U single point with electric field gradients (20 atoms, 256 k-points, spin-polarised): 95 s on 16 vCPUs (Intel Xeon)."]}}